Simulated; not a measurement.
{"material": "amorphous As₂₂Te₄₉S₂₉", "nominal_atomic_percent": {"As": 22.0, "S": 29.0, "Te": 49.0}, "how_its_cells_were_made": "A learned potential (a NEP) cooled 6 melts of about 100 atoms (starting temperature 1200 K) at 0.7 K/ps, under 0.3 GPa, and another, PET-MAD, annealed them. VASP, in r²SCAN+rVV10 without spin, then relaxed each glass's atoms and volume at 0 K. The melts were cooled under a load, which was chosen to bring six trial glasses near their measured densities. So fast a quench leaves more disorder than a real glass has, and the composition may really crystallise or unmix.", "cell": "Number 1 of 6. One cell's values scatter about the glass's.", "atoms_in_the_cell": {"As": 22, "S": 29, "Te": 49}, "structure": {"method": "A learned potential's quench, last relaxed in r²SCAN+rVV10 by our DFT code.", "cubic_cell_side_angstrom": 14.641, "positions_angstrom": {"As": [[2.04, 11.69, 3.94], [2.53, 8.98, 0.53], [6.88, 14.17, 4.16], [12.83, 1.37, 0.83], [12.41, 6.95, 5.67], [13.42, 10.96, 2.95], [6.3, 10.33, 2.72], [10.49, 9.65, 1.42], [12.82, 4.43, 14.51], [1.13, 0.98, 6.85], [5.23, 10.88, 14.5], [2.51, 10.06, 11.62], [1.91, 4.46, 0.87], [4.59, 14.52, 6.85], [14.1, 13.8, 4.77], [9.12, 7.28, 13.21], [7.84, 1.57, 1.46], [12.25, 7.2, 12.46], [7.34, 7.14, 1.73], [4.01, 4.01, 12.15], [9.82, 9.12, 4.54], [0.54, 6.0, 3.84]], "S": [[9.86, 10.98, 3.25], [0.3, 11.77, 5.43], [14.44, 7.82, 2.64], [5.42, 8.24, 2.16], [13.41, 4.65, 3.53], [10.3, 7.09, 11.28], [0.87, 11.19, 2.04], [3.02, 13.23, 7.79], [3.26, 1.74, 6.68], [0.41, 1.08, 9.06], [7.36, 10.77, 0.77], [1.84, 7.91, 11.84], [0.02, 6.96, 5.86], [11.06, 7.1, 14.47], [6.25, 0.03, 1.61], [4.73, 13.79, 4.66], [12.91, 13.18, 2.94], [1.99, 4.49, 13.07], [0.15, 2.87, 6.1], [4.51, 11.54, 2.02], [12.52, 10.5, 0.9], [2.19, 10.73, 13.81], [11.18, 2.86, 0.29], [3.54, 5.59, 1.69], [1.37, 0.1, 4.01], [10.87, 7.94, 2.9], [12.79, 4.94, 12.3], [14.28, 2.69, 14.32], [3.27, 2.68, 10.4]], "Te": [[3.75, 7.31, 13.36], [10.0, 13.34, 0.07], [12.97, 13.85, 13.72], [2.97, 6.13, 9.13], [8.25, 9.95, 7.51], [7.95, 11.95, 9.45], [2.29, 9.51, 7.23], [8.46, 10.74, 11.91], [7.89, 14.28, 6.85], [11.83, 13.76, 10.22], [12.09, 0.02, 7.64], [10.31, 13.16, 6.15], [0.9, 2.77, 10.72], [0.3, 7.54, 0.32], [6.76, 2.49, 11.21], [4.29, 11.08, 8.24], [9.5, 3.06, 9.61], [11.15, 1.49, 11.58], [0.19, 10.98, 10.73], [3.97, 5.38, 6.65], [5.3, 13.4, 13.64], [9.85, 4.92, 3.88], [3.03, 9.29, 4.63], [5.04, 2.1, 13.69], [9.32, 2.68, 5.45], [3.14, 2.09, 1.32], [6.01, 8.43, 7.89], [1.05, 14.36, 12.78], [6.98, 2.2, 3.94], [1.5, 14.51, 0.89], [7.45, 6.26, 4.22], [6.85, 6.69, 9.93], [6.23, 0.02, 9.92], [5.7, 3.45, 7.5], [0.06, 2.42, 3.66], [6.2, 5.09, 0.43], [12.0, 9.52, 6.12], [8.83, 0.46, 12.88], [11.26, 10.73, 12.09], [5.85, 8.7, 12.24], [13.74, 8.57, 9.65], [9.97, 0.23, 2.39], [11.57, 6.37, 8.12], [11.77, 3.53, 7.95], [0.47, 5.17, 9.12], [11.47, 10.09, 9.32], [4.02, 13.59, 11.18], [7.95, 5.04, 7.82], [8.37, 4.76, 13.27]]}}, "density": {"method": "The volume that VASP's r²SCAN+rVV10 gave after the learned potential's quench.", "known_error": "It was about 4% under the measured density in 32 chalcogenide glasses and films.", "g_per_cm3": 4.67}, "thermal_conductivity": {"method": "Calculated by the harmonic theory of Allen and Feldman, in r²SCAN+rVV10 without spin, by our plane-wave PAW DFT code. That relaxed the cell's atoms again at its volume, to 0.003 eV/Å, and found its force constants by perturbation theory, at 300 eV and Γ. They were interpolated to 4×4×4 wavevectors, with the long-ranged forces of the Born charges. A mode's diffusivity sums its couplings to the others by the heat flux, and we gave that sum's delta function a Gaussian's standard deviation of 0.36 meV, which is four spacings of the lower half of the modes. The modes have Bose–Einstein statistics, and the structure is frozen at every temperature. Anharmonicity, the long free paths of sound waves, any electrons' heat and a film's interfaces are left out.", "known_error": "It usually reads low, and it failed its check on changes. For about 35 chalcogenide glasses and films at room temperature, it gave a median of about 0.75 of the measured value, and 0.6 to 1.15 for eight in ten. Most bulk selenides read about 0.7, as did Ge₂Sb₂Te₅, the best-measured film, while one laboratory's films and two Te-rich glasses mostly read high. It followed the changes among bulk Ge–Ga–Se glasses, but among like tellurides it did worse than assuming none. Other temperatures are unchecked, and many such glasses soften or crystallise below 600 K.", "at_300_k_w_per_m_k": 0.135, "along_x_y_and_z_at_300_k_w_per_m_k": [0.132, 0.145, 0.129], "by_temperature_w_per_m_k": {"100 K": 0.125, "150 K": 0.131, "200 K": 0.133, "250 K": 0.135, "300 K": 0.135, "400 K": 0.136, "500 K": 0.136, "600 K": 0.137}}, "dielectric_response": {"method": "Perturbation theory in r²SCAN+rVV10 by our DFT code, on one shifted k-point, with the ions' part from the harmonic modes at Γ. One soft mode can dominate that part in a cell.", "known_error": "These weren't checked against measurements, and defect levels in a quenched cell's gap can inflate them. In 99 chalcogenide cells the electronic constant was a median 6% above that of a method in VASP, and the static one 9%. In this cell, the program warned that the k-points may be too few for this response.", "electronic_dielectric_constant": 12.2, "static_dielectric_constant": 25.2, "mean_born_charges_e": {"As": 2.31, "S": -1.86, "Te": 0.07}}, "run_times": ["r²SCAN+rVV10 relaxation, perturbation theory with a field and Allen–Feldman sums in our DFT code (100 atoms): 1,049 s on 16 vCPUs (AMD EPYC)."]}